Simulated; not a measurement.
{"formula": "Na3Eu(PO4)2", "space_group": "C2/m", "property": "magnetic ground state among collinear orders", "method": {"name": "r²SCAN", "program": "dft", "known_error": "On compounds whose moments are Eu's in our tests, it told rightly whether a magnet has a net moment or is an antiferromagnet in 40 of 65, gave a net moment to 25 of the 51 antiferromagnets, and gave moments to all 6 that have no magnetic order. Its competing phases and elements may have used any of our builds. Put on one zero, their energies agreed within 0.13 meV per atom in nine of ten, but about one magnetic run in fifty ended in another state."}, "notes": ["The moments are spins alone, and a site's is that within a sphere whose radius is about 0.4 of its atom's shortest bond.", "r²SCAN puts Eu's filled 4f levels too high, which narrows the gap of a compound of divalent Eu or closes it, and its volume can be 5% too small. It also binds trivalent Eu too weakly, by about 0.6 eV for each Eu atom beyond its usual error, in our test against measurement.", "Beside the open 4f shell of trivalent Ce, Eu or Yb, the gap in r²SCAN usually opens at the 4f levels, and was 4 to 8 times too narrow in our tests on five oxides."], "caution": "Some of these results are doubtful; see the notes after them.", "structure": {"cell": {"a": 8.905, "b": 5.688, "c": 6.839, "beta": 93.41}, "sites": [["Na", "2a", 0, 0, 0], ["Na", "4i", 0.3217, 0, 0.1824], ["Eu", "2c", 0, 0, 0.5], ["P", "4i", 0.3442, 0, 0.7109], ["O", "4i", 0.2218, 0, 0.8583], ["O", "4i", 0.2685, 0, 0.5033], ["O", "8j", 0.053, 0.2807, 0.2583]], "relaxed_in": "r²SCAN", "starting_structure": "a calculated one, made by putting other elements into a structure from the Materials Project or the Crystallography Open Database and relaxing it with the learned potential PET-OMat"}, "values": {"magnetic_order": "antiferromagnetic", "kind_of_order_is_decided_in_this_method": false, "net_moment_μB_per_formula_unit": 0.0, "site_moments_μB": {"Eu": [6.01, -6.01]}, "list_of_orders": [{"order": "the ground state's order (spins opposed in half of the Eu–Eu pairs at 5.28 Å and all at 6.84 Å)", "energy_meV_per_magnetic_atom": -0.3}, {"order": "spins opposed in half of the Eu–Eu pairs at 5.28 Å and none at 6.84 Å", "energy_meV_per_magnetic_atom": -0.3}, {"order": "spins opposed in none of the Eu–Eu pairs at 5.28 Å and all at 6.84 Å", "energy_meV_per_magnetic_atom": 0.0}, {"order": "parallel spins", "energy_meV_per_magnetic_atom": 0}, {"order": "spins opposed in all of the Eu–Eu pairs at 5.28 Å and all at 6.84 Å", "energy_meV_per_magnetic_atom": 0.3}]}, "ground_state": {"method": "r²SCAN", "program": "dft", "energy_above_hull_meV_per_atom": 11}, "notes_on_the_results": {"notes": ["By their coarse meshes of k-points, the list's energies can be several meV off.", "The lowest orders that were compared lie within 1 meV per magnetic atom of each other, so in this method the crystal would order only below about 10 K, if at all, unless other pairs of spins couple more strongly.", "The crystal lies 11 meV per atom above another structure of this formula, one built by analogy with a form of K₃EuP₂O₈, in space group P2_1.", "Its Eu has a moment of about 6 μB, which marks it as trivalent, or nearly so. The real trivalent ion has no moment in its ground state, since its orbital moment, which is left out here, cancels its spin. r²SCAN also puts its one empty majority-spin 4f level at or just above the Fermi level, which closes any real gap or makes it far too narrow.", "The magnetic order is undecided, since the lowest states are too close to rank with confidence. One of them has a net moment of 6.0 μB per formula unit, and the values are for another. Spins are opposed in half of the Eu–Eu pairs at 5.28 Å and in all at 5.69 Å. The spins form alternating (1 1 −1) layers, 4.0 Å apart.", "This is the lowest state found from six collinear starts. The list's distances and energies, per Eu, are from rougher runs with fewer k-points, on the structure relaxed from parallel spins. With the full k-points, and relaxed only where that promised a gain, this state lies 0.3 meV per Eu below parallel spins. Relaxing this order promised next to no gain, so its structure is the one to which the parallel start relaxed. The gap depends on the order: in r²SCAN and on the same k-points, another state, with a net moment of 6.0 μB per formula unit, has a gap that is 0.19 eV narrower. The list leaves out further states, from +0.4 up."]}}